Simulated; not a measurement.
{"formula": "Cu2ZnGeS4", "space_group": "I-42m", "property": "core-level binding energy in X-ray photoemission", "of": {"line": "Cu 2p3/2"}, "method": {"name": "HSE06 without the valence electrons' spin–orbit coupling, with a core electron taken out of one atom in a supercell of 64 atoms, and the valence electrons relaxed (ΔSCF)", "program": "dft", "known_error": "In our tests without moments, this calculation in HSE06 put 15 measured lines of elements past Ti too low by 0.4 to 2.8 eV, so only differences between one element's crystals should be set against measurements."}, "notes": ["The hole leaves the supercell charged. The DFT code adds 0.24 eV for its periodic images, with the electrons' permittivity of 7.8 to 8.7 that it gives in r²SCAN.", "Counted from the valence band's top, an energy tells as much of that top as of the atom's charge, and a spectrum that is counted from the Fermi level would lie higher.", "The energies are the calculation's own, with no measured line to set their scale. In the supercell, the DFT code's search for a lower state of the electrons was off. Satellites, vibrations and surfaces are left out.", "The remaining notes are on the crystal's structure and ground state.", "r²SCAN puts Cu's and Ag's filled d levels too high, so such a compound's gap is typically 0.6 to 1.1 eV too narrow, and can close."], "values": {"binding_energy_from_the_valence_band_top_eV": 929.61, "counted_from": "the valence band's top"}, "structure": {"cell": {"a": 5.28, "c": 10.627}, "sites": [["Cu", "4d", 0, 0.5, 0.25], ["Zn", "2a", 0, 0, 0], ["Ge", "2b", 0, 0, 0.5], ["S", "8i", 0.2422, 0.2422, 0.3731]], "relaxed_in": "r²SCAN", "starting_structure": "a calculated one from the Materials Project"}, "ground_state": {"method": "r²SCAN", "program": "dft", "energy_above_hull_meV_per_atom": 0, "magnetic_order": "none"}, "notes_on_the_results": {"notes": ["The same calculation in plain r²SCAN gives 935.60 eV. Part of that difference is the core's own, and alike in all of the element's crystals."]}, "run_times": {"this_property": ["HSE06 single point (8 atoms, 72 k-points): 13 s on 16 vCPUs (AMD EPYC).", "r²SCAN DFPT permittivity and Born charges with their ground state (8 atoms, 245 k-points, 245-point k-mesh for the density and further k-points of its own for the field's response): 31 s on 16 vCPUs (AMD EPYC).", "pydefect, image-charge correction: 2 s on 4 vCPUs (AMD EPYC).", "HSE06 ΔSCF core-level binding energy from a ground state and a spin-polarised core-hole run (64 atoms, 9 k-points): 33 min on 32 vCPUs (AMD EPYC).", "r²SCAN single point (8 atoms, 72 k-points): 5 s on 4 vCPUs (AMD EPYC).", "r²SCAN ΔSCF core-level binding energy from a ground state and a spin-polarised core-hole run (64 atoms, 9 k-points): 1.7 min on 16 vCPUs (AMD EPYC).", "Together these used 18 vCPU-hours."]}}